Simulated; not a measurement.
{"formula": "Rb3HgNi2F9", "space_group": "P-3m1", "property": "magnetic ground state among collinear orders", "method": {"name": "r²SCAN+U (U = 2.4 eV on Ni)", "program": "dft", "known_error": "On oxides and halides with a U in our tests, it told rightly whether a magnet has a net moment or is an antiferromagnet in 158 of 184, missed measured ordered moments by 0.3 μB on average, and gave an order to 10 of 11 that really have none. Its competing phases and elements may have used any of our builds. Put on one zero, their energies agreed within 0.13 meV per atom in nine of ten, but about one magnetic run in fifty ended in another state."}, "notes": ["The moments are spins alone, and a site's is that within a sphere whose radius is about 0.4 of its atom's shortest bond.", "The values with spin–orbit coupling rest on a further run, with no atom moved and the spins started along c. All the others leave it out.", "In our tests on five chlorides and bromides, the gap in r²SCAN with a U was up to 1.5 eV too narrow. We have tested no fluoride, whose gap may be several eV too narrow."], "caution": "Some of these results are doubtful; see the notes after them.", "values": {"magnetic_order": "antiferromagnetic", "kind_of_order_is_decided_in_this_method": true, "net_moment_μB_per_formula_unit": 0.0, "site_moments_μB": {"Ni": [1.74, -1.74]}, "with_spin_orbit": {"sizes_of_spin_moments_μB": {"Ni": 1.73}}, "without_it_on_the_same_k_points": {"sizes_of_spin_moments_μB": {"Ni": 1.74}}, "list_of_orders": [{"order": "the ground state's order (spins opposed in all of the Ni–Ni pairs at 4.10 Å and all at 6.16 Å)", "energy_meV_per_magnetic_atom": -33}, {"order": "spins opposed in all of the Ni–Ni pairs at 4.10 Å and none at 6.16 Å", "energy_meV_per_magnetic_atom": -30}, {"order": "spins opposed in 2/3 of the Ni–Ni pairs at 4.10 Å and 2/3 at 6.16 Å", "energy_meV_per_magnetic_atom": -25}, {"order": "spins opposed in 2/3 of the Ni–Ni pairs at 4.10 Å and 1/3 at 6.16 Å", "energy_meV_per_magnetic_atom": -23}, {"order": "parallel spins", "energy_meV_per_magnetic_atom": 0}]}, "structure": {"cell": {"a": 5.948, "c": 7.353}, "sites": [["Rb", "1a", 0, 0, 0], ["Rb", "2d", "1/3", "2/3", 0.3297], ["Hg", "1b", 0, 0, 0.5], ["Ni", "2d", "1/3", "2/3", 0.8482], ["F", "3e", 0.5, 0, 0], ["F", "6i", 0.1773, 0.8227, 0.6857]], "relaxed_in": "r²SCAN+U (U = 2.4 eV on Ni)", "starting_structure": "a calculated one from the Alexandria database"}, "ground_state": {"method": "r²SCAN+U", "program": "dft", "energy_above_hull_meV_per_atom": 2}, "notes_on_the_results": {"notes": ["By their coarse meshes of k-points, the list's energies can be several meV off.", "Spins are opposed in all of the Ni–Ni pairs at 4.10 Å. The spins form alternating (001) layers, 2.2 to 5.1 Å apart. The pairs that F bridges at over 140° are Ni–F–Ni at 4.10 Å (180°), all opposed.", "This is the lowest state found from nine collinear starts. The list's distances and energies, per Ni, are from rougher runs with fewer k-points, on the structure relaxed from parallel spins. With the full k-points, and relaxed only where that promised a gain, this state lies 33 meV per Ni below parallel spins. Relaxing this order promised next to no gain, so its structure is the one to which the parallel start relaxed. The list leaves out further states, from −15.2 up."]}}